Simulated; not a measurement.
{"series": "Ir(C2H4)(Cp)* (Cp is cyclopentadienyl, C5H5), on the clean faces of conductors", "what_changes": "the face", "about": "These values are gathered from the members' own records, and the series may have further members that aren't given here. A pair of members is compared in the methods that have both. The methods disagree on it if two put it in opposite orders, each by more than any stated margin, and it's otherwise too close to tell if one is within that margin. Signs are counted likewise. A percentage is null where the mean size is within the margin. Agreement between methods doesn't show that they're right.", "quantities": [{"quantity": "the energy of Ir(solid) + 7 CH4(g) → Ir(C2H4)(Cp)* + 9.5 H2(g), in eV", "methods_and_checks": ["Plane-wave PAW DFT. rev-vdW-DF2 made the structures and vibrations, from starts that learned potentials proposed, and r²SCAN+rVV10, optB88-vdW and RPBE are single points on those structures. optB88-vdW is close kin to rev-vdW-DF2, so their agreement shows little, and RPBE has no dispersion, so it binds large fragments too weakly. A star marks what is adsorbed. Each fragment is alone in its cell on a clean face, where a film that grows is crowded and rough. Energies are electronic, with no zero-point energy unless they say so. Against 9 binding energies of H, O and small molecules on Ru, Rh and Ir, derived from measurements, the mean absolute error was 0.33 eV (29% of the mean size) in rev-vdW-DF2, 0.49 (43%) in r²SCAN+rVV10, 0.33 (29%) in optB88-vdW and 0.29 (25%) in RPBE. In rev-vdW-DF2, all of them were too strong. RPBE's error is mostly that of NH₃ and two alkanes, which it binds too weakly or not at all. In rev-vdW-DF2, 7 differences between them of over 0.2 eV (0.61 on average) were 25% off, and 100% had the right sign. So rev-vdW-DF2 missed our pass mark (0.2 eV and 25%, with differences under 50% off and 85% right in sign). Trends between faces are barely tested. No measured case had a halogen, a precursor or a large ligand, or was on Mo or a compound. In all 26 whole reactions that were checked against tabulated enthalpies (of metal halides, carbonyls and RuO₄), all four methods put the way from the gaseous precursor to the film too far uphill, by a mean 1.6 to 1.9 eV a molecule (47% to 57% of the mean size). Their spread doesn't show this error, and how it's shared among the steps is unknown."], "members": [{"member": "Ir(100)", "note": "It has a ring that lies on the slab, and holds its Ir by only one carbon, so it's well on the way to splitting.", "rev-vdW-DF2": 4.85, "r²SCAN+rVV10": 5.33, "optB88-vdW": 4.92, "RPBE": 7.38}, {"member": "Ir(111)", "note": "It has a ring that lies on the slab, and holds its Ir by only one carbon, so it's well on the way to splitting.", "rev-vdW-DF2": 6.17, "r²SCAN+rVV10": 6.67, "optB88-vdW": 6.22, "RPBE": 8.68}, {"member": "Ir(211)", "note": "It has a ring that lies on the slab, and holds its Ir by only one carbon, so it's well on the way to splitting.", "rev-vdW-DF2": 4.96, "r²SCAN+rVV10": 5.41, "optB88-vdW": 5.05, "RPBE": 7.56}, {"member": "IrAl(110)", "rev-vdW-DF2": 6.81, "r²SCAN+rVV10": 7.42, "optB88-vdW": 6.88, "RPBE": 9.05}, {"member": "IrSi(011)", "rev-vdW-DF2": 6.84, "r²SCAN+rVV10": 7.41, "optB88-vdW": 6.84, "RPBE": 8.79}], "agreement": {"margin": 0.05, "all methods but RPBE": {"on_each_member's_sign": {"agree": 5, "disagree": 0}, "on_each_pair's_order": {"agree": 9, "disagree": 0, "too_close_to_tell": 1}}, "all methods": {"on_each_member's_sign": {"agree": 5, "disagree": 0}, "on_each_pair's_order": {"agree": 9, "disagree": 0, "too_close_to_tell": 1}}, "r²SCAN+rVV10 against rev-vdW-DF2": {"on_each_member's_sign": {"agree": 5, "disagree": 0}, "on_each_pair's_order": {"agree": 9, "disagree": 0, "too_close_to_tell": 1}, "mean_difference": 0.522, "mean_absolute_difference_as_percent_of_the_mean_size": 8.8, "mean_absolute_difference_in_changes_between_members_as_percent_of_their_mean_size": 7.0}, "optB88-vdW against rev-vdW-DF2": {"on_each_member's_sign": {"agree": 5, "disagree": 0}, "on_each_pair's_order": {"agree": 9, "disagree": 0, "too_close_to_tell": 1}, "mean_difference": 0.056, "mean_absolute_difference_as_percent_of_the_mean_size": 0.9, "mean_absolute_difference_in_changes_between_members_as_percent_of_their_mean_size": 3.4}, "RPBE against rev-vdW-DF2": {"on_each_member's_sign": {"agree": 5, "disagree": 0}, "on_each_pair's_order": {"agree": 9, "disagree": 0, "too_close_to_tell": 1}, "mean_difference": 2.37, "mean_absolute_difference_as_percent_of_the_mean_size": 39.9, "mean_absolute_difference_in_changes_between_members_as_percent_of_their_mean_size": 27.3}}}]}